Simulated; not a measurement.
{"formula": "Ba3MnRu2O9", "space_group": "P-3m1", "property": "lattice thermal conductivity", "of": {"temperature_K": 300}, "method": {"name": "the phonons' Boltzmann equation with three-phonon, four-phonon and isotope scattering but none by spins, and wave-like tunnelling between branches, on forces from r²SCAN+U", "program": "The DFT code, phono3py 4.13 and FourPhonon 1.3, with our own scripts for the force constants", "known_error": "In our test of r²SCAN near 300 K on 44 crystals that are bonded in three dimensions, it lay typically 13% above single crystals' measured values and 50% above polycrystals', and one in ten was off by a factor of 2. None of those was a metal or a magnet, or held hydrogen."}, "notes": ["The crystal is taken as perfectly ordered, and any mixing of its elements on one kind of site, as in a solid solution, would usually lower the conductivity, and greatly if their masses differ widely.", "The conductivity is a mean over directions, for the perfect lattice as it is at 0 K, whether or not that survives to this temperature.", "The force constants were fitted to the forces in 44 randomly displaced supercells, with Born charges found by perturbation theory with PBEsol+U, on the crystal as relaxed in that, with a U of 3.9 eV on Mn and 3.5 eV on Ru.", "The forces are those of the antiferromagnetic state that was calculated, at 0 K. Heat that the spins carry is left out, and so is their scattering of phonons. That scattering would lower the lattice's part, above all where the spins are disordered. In our test at 300 K, MnF₂, MnO and MnTe, and NiO and Fe₂O₃ with a U, came out at 0.7 to 1.4 times their measured conductivities, but Cr₂O₃ at 3.4 times.", "The strongest bonds set the cubic forces' share, which says little of a loosely held atom.", "The carriers' medians are weighted by the heat that each mode carries, and that of the free path needn't be the product of the other two. These medians follow whichever modes still carry the heat, so more scattering can raise them.", "Branches are counted from the lowest at each wavevector.", "The phonons' mesh has 567 wavevectors, and a listed mode's share of the heat is that of all its equivalent wavevectors together. The modes nearest Γ also stand for the longer waves that the mesh misses, so their shares, and those of the lowest frequencies, depend on the mesh.", "Tunnelling between branches is in the conductivity, and is left out of the shares of the heat and of the medians.", "An element's sites are numbered in the order in which the structure lists them.", "The heat capacity and the diffusivity too are the vibrations' alone.", "Wavevectors q are in the reciprocal axes of the conventional cell.", "The remaining notes are on the crystal's structure and ground state.", "r²SCAN+U can choose the wrong magnetic order, or give one to a crystal that really has none."], "caution": "The crystal's structure or ground state is in some doubt; see the notes after the results.", "structure": {"cell": {"a": 5.725, "c": 7.025}, "sites": [["Ba", "1a", 0, 0, 0], ["Ba", "2d", "1/3", "2/3", 0.3335], ["Mn", "1b", 0, 0, 0.5], ["Ru", "2d", "1/3", "2/3", 0.8316], ["O", "3e", 0.5, 0, 0], ["O", "6i", 0.1744, 0.8256, 0.6782]], "relaxed_in": "r²SCAN+U (U = 1.7 eV on Mn)", "starting_structure": "a calculated one from the Alexandria database"}, "values": {"conductivity_W_per_m_K": 4.7, "conductivity_by_axis_W_per_m_K": {"a": 4.8, "b": 4.8, "c": 4.3}, "isotopically_pure_conductivity_W_per_m_K": 4.7, "conductivity_in_100_nm_grains_W_per_m_K": 3.4, "conductivity_by_axis_within_one_100_nm_grain_W_per_m_K": {"a": 3.5, "b": 3.5, "c": 3.2}, "frequency_below_which_heat_is_carried_in_100_nm_grains_cm-1": {"50%": 81, "90%": 208}, "percent_of_heat_by_the_lowest_three_branches_in_100_nm_grains": 60, "lattice_thermal_diffusivity_mm2_per_s": 1.8, "isochoric_heat_capacity_MJ_per_m3_K": 2.58, "heat_carriers": {"median_free_path_nm": 27, "median_speed_km_per_s": 3.0, "median_lifetime_ps": 8.1, "percent_of_heat_capacity_that_carries_half_the_heat": 0.79}, "frequency_below_which_heat_is_carried_cm-1": {"50%": 65, "90%": 183}, "percent_of_heat_by_frequency_cm-1": {"0 to 50": 36, "50 to 75": 22, "75 to 100": 15, "100 to 125": 5, "125 to 150": 2, "150 to 175": 7, "175 to 200": 4, "200 to 225": 2, "225 to 250": 1, "over 250": 5}, "percent_of_heat_by_branch": {"1": 19, "2": 24, "3": 29, "4": 1, "5": 2, "6": 1, "7 to 45": 24}, "modes_that_carry_the_most_heat": [{"branch": 3, "at": "q = (1/9, 0, 0)", "equivalent_wavevectors": 6, "frequency_cm-1": 45, "speed_km_per_s": 5.8, "lifetime_ps": 29, "percent_of_heat": 9.2}, {"branch": 3, "at": "q = (0, 0, 1/7)", "equivalent_wavevectors": 2, "frequency_cm-1": 41, "speed_km_per_s": 5.9, "lifetime_ps": 36, "percent_of_heat": 3.8}, {"branch": 3, "at": "q = (1/9, 0, 1/7)", "equivalent_wavevectors": 6, "frequency_cm-1": 59, "speed_km_per_s": 5.5, "lifetime_ps": 15, "percent_of_heat": 3.7}, {"branch": 2, "at": "q = (1/9, 0, 0)", "equivalent_wavevectors": 6, "frequency_cm-1": 25, "speed_km_per_s": 3.4, "lifetime_ps": 32, "percent_of_heat": 3.4}, {"branch": 3, "at": "q = (0, 1/9, 1/7)", "equivalent_wavevectors": 6, "frequency_cm-1": 56, "speed_km_per_s": 5.3, "lifetime_ps": 13, "percent_of_heat": 2.9}, {"branch": 1, "at": "q = (0, 1/9, 1/7)", "equivalent_wavevectors": 6, "frequency_cm-1": 36, "speed_km_per_s": 3.4, "lifetime_ps": 29, "percent_of_heat": 2.6}, {"branch": 2, "at": "q = (0, 1/9, 1/7)", "equivalent_wavevectors": 6, "frequency_cm-1": 36, "speed_km_per_s": 3.4, "lifetime_ps": 27, "percent_of_heat": 2.5}, {"branch": 3, "at": "q = (1/9, 1/9, 1/7)", "equivalent_wavevectors": 12, "frequency_cm-1": 82, "speed_km_per_s": 4.7, "lifetime_ps": 8.1, "percent_of_heat": 2.3}], "heat_capacity_weighted_anharmonic_linewidth_percent_of_frequency": 2.1, "cubic_forces_at_classical_thermal_displacements_percent_of_harmonic": 17, "four_phonon_percent_of_heat_carrying_phonons_scattering": 7, "tunnelling_percent_of_conductivity": 9}, "ground_state": {"method": "r²SCAN+U", "program": "dft", "energy_above_hull_meV_per_atom": 0, "magnetic_order": "antiferromagnetic"}, "notes_on_the_results": {"notes": ["The conductivity would be 7% higher without four-phonon scattering, and unchanged in the relaxation-time approximation.", "Our own correction for the longest sound waves, which phono3py's mesh samples poorly, gives 13% of the conductivity.", "The grains' walls are taken to scatter every phonon. The conductivity in grains includes 0.40 W/(m K) of tunnelling, which was calculated again with the walls' scattering added to the modes' widths. The values by axis within one grain include tunnelling.", "Tunnelling isn't calculated again for the mean values without four-phonon scattering and with one isotope of each element, but is held at 0.41 W/(m K).", "By the fitted force constants, the lowest optical mode at Γ is 106 cm⁻¹, moving the atoms mostly along c, with 95% of its kinetic energy on Ba (95% on Ba2); and the lowest mode of the waves that double the cell, at A, is 64 cm⁻¹, moving the atoms mostly perpendicular to c, with 59% of its kinetic energy on Ba (38% on Ba1 and 21% on Ba2), 26% on Ru and 16% on O. A mode can be low because its atoms are heavy, so these shares needn't show which atom is held most loosely.", "A separate calculation of its harmonic spectrum, by frozen waves, found no imaginary mode at its own wavevectors.", "The remaining notes are on the crystal's structure and ground state.", "The crystal has moments on Ru, which has no U, and in our tests on such compounds the gap in r²SCAN+U was typically a third of HSE06's.", "The ground state leaves out spin–orbit coupling, which is strong on Ru, and can change or remove the moments, and with them the order and any gap."]}, "run_times": {"this_property": ["Drawing of randomly displaced supercells: 2 s on 4 vCPUs (AMD EPYC).", "r²SCAN+U single point, 48 runs (spin-polarised): from 37 s (120 atoms, 3 k-points) to 5.1 min (150 atoms, 8 k-points) on 16 vCPUs (Intel Xeon), summing to 98 min.", "PBEsol+U single point (30 atoms, 36 k-points, spin-polarised): 27 s on 4 vCPUs (Intel Xeon).", "PBEsol+U single point (30 atoms, 144 k-points, spin-polarised): 17 s on 16 vCPUs (Intel Xeon).", "PBEsol+U relaxation (30 atoms, 36 k-points, spin-polarised, 6 steps): 19 s on 16 vCPUs (Intel Xeon).", "PBEsol+U single point with band energies, 2 runs (30 atoms, 144 k-points, spin-polarised): 23 s (bands at 15 k-points) and 29 s (bands at 33 k-points) on 16 vCPUs (Intel Xeon).", "PBEsol+U DFPT permittivity and Born charges with their ground state (30 atoms, 72 k-points, further k-points of its own for the field's response, spin-polarised): 94 s on 16 vCPUs (Intel Xeon).", "phono3py and FourPhonon, phonon Boltzmann transport with three-phonon scattering and randomly sampled four-phonon processes, after a fit of force constants to given forces (15 atoms, 567 three-phonon q-points): 5.6 min on 16 vCPUs (Intel Xeon).", "Together these used 29 vCPU-hours."]}}